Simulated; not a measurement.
{"formula": "Sr4Sb2O", "space_group": "I4/mmm", "property": "infrared spectrum", "method": {"name": "r²SCAN+rVV10, from the harmonic vibrations at Γ and the Born charges, with the response to a field in r²SCAN", "program": "dft", "known_error": "In our tests of r²SCAN on 200 measured infrared and Raman lines of 41 crystals, half of the frequencies were within 1.6% and nine in ten within 7%, soft ones worst, but no intensity was compared with a measurement."}, "notes": ["By symmetry, the optical modes are 2A1g + 2Eg, seen in Raman spectra alone; 3A2u + 4Eu, seen in infrared spectra alone; and B2u, seen in neither.", "Only a few kinds of bond are examined in naming a mode's motion, so it may also stretch others.", "The lines are at their harmonic, transverse frequencies. Stability away from Γ wasn't calculated. Intensities are areas, averaged over directions and for a mole of the formula as it's written. A relative one has the largest as 100, and is null where symmetry forbids the line. Brackets give the direction of the field that is absorbed. Only the main shares of the kinetic energy are given.", "The values leave out spin–orbit coupling.", "The remaining notes are on the crystal's structure and ground state.", "The gap in r²SCAN+rVV10 is typically 20 to 30% too narrow, by our tests.", "With spin–orbit coupling a gap in r²SCAN+rVV10 is usually too narrow, so it needn't be nearer the real one than the gap without."], "caution": "Some of these results are doubtful; see the notes after them.", "values": {"infrared_active_lines": 7, "strongest_line_cm-1": 308, "its_intensity_km_per_mol": 1412, "total_intensity_km_per_mol": 2963, "highest_polar_longitudinal_frequency_cm-1": 348, "lines": [{"frequency_cm-1": 15, "symmetry": "A2u (∥ c)", "relative_intensity": 27, "raman_active": false, "kinetic_energy": "Sr 54%, O 44%", "motion": "stretches Sr–O"}, {"frequency_cm-1": 72, "symmetry": "Eg", "relative_intensity": null, "raman_active": true, "kinetic_energy": "Sb 60%, Sr 40%"}, {"frequency_cm-1": 87, "symmetry": "Eu (⊥ c)", "relative_intensity": 11, "raman_active": false, "kinetic_energy": "Sr 91%"}, {"frequency_cm-1": 95, "symmetry": "B2u", "relative_intensity": null, "raman_active": false, "kinetic_energy": "Sr 100%"}, {"frequency_cm-1": 103, "symmetry": "Eg", "relative_intensity": null, "raman_active": true, "kinetic_energy": "Sr 60%, Sb 40%"}, {"frequency_cm-1": 103, "symmetry": "Eu (⊥ c)", "relative_intensity": 33, "raman_active": false, "kinetic_energy": "Sb 51%, Sr 48%"}, {"frequency_cm-1": 111, "symmetry": "A1g", "relative_intensity": null, "raman_active": true, "kinetic_energy": "Sr 77%, Sb 23%"}, {"frequency_cm-1": 125, "symmetry": "A1g", "relative_intensity": null, "raman_active": true, "kinetic_energy": "Sb 77%, Sr 23%"}, {"frequency_cm-1": 128, "symmetry": "A2u (∥ c)", "relative_intensity": 15, "raman_active": false, "kinetic_energy": "Sb 58%, Sr 39%"}, {"frequency_cm-1": 161, "symmetry": "Eu (⊥ c)", "relative_intensity": 9, "raman_active": false, "kinetic_energy": "Sr 96%"}, {"frequency_cm-1": 219, "symmetry": "A2u (∥ c)", "relative_intensity": 16, "raman_active": false, "kinetic_energy": "O 50%, Sr 49%", "motion": "stretches Sr–O"}, {"frequency_cm-1": 308, "symmetry": "Eu (⊥ c)", "relative_intensity": 100, "raman_active": false, "kinetic_energy": "O 92%", "motion": "stretches Sr–O"}]}, "structure": {"cell": {"a": 4.957, "c": 17.209}, "sites": [["Sr", "4c", 0, 0.5, 0], ["Sr", "4e", 0, 0, 0.1681], ["Sb", "4e", 0, 0, 0.362], ["O", "2a", 0, 0, 0]], "relaxed_in": "r²SCAN+rVV10", "starting_structure": "a calculated one from the Materials Project"}, "ground_state": {"method": "r²SCAN+rVV10", "program": "dft", "energy_above_hull_meV_per_atom": 0, "magnetic_order": "none"}, "notes_on_the_results": {"notes": ["The Born charges, as means over directions and each element's atoms, are 2.33 for Sr, −3.11 for Sb and −3.10 for O.", "The polar mode at 15 cm⁻¹ is so soft that a small error in the forces would move it far.", "The lowest vibration at Γ, at 15 cm⁻¹, is too near zero to tell whether the crystal would distort."]}, "run_times": {"this_property": ["r²SCAN+rVV10 finite-difference Γ-point phonons with their ground state, 2 runs (7 atoms): 41 s (100 k-points) and 71 s (392 k-points) on 16 vCPUs (Intel Xeon).", "r²SCAN DFPT permittivity and Born charges with their ground state (7 atoms, 100 k-points, further k-points of its own for the field's response): 16 s on 16 vCPUs (AMD EPYC).", "Together these used 34 vCPU-minutes."]}}